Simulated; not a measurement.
{"material": "amorphous SiO₂/largely crystalline HfO₂ with an oxide layer of 75% Sn and 25% Ga", "family": "dipole layers between amorphous silica and largely crystalline hafnia", "design": {"dopant": "Sn", "codopant": "Ga", "share": 25}, "added_cations_1e14_per_cm2": {"Ga": 1.81, "Sn": 5.44}, "method": "Learned potentials made this structure. NEP89 quenched the two films, and PET-MAD relaxed them, and then, with every mass set to 25 u, melted the middle of the stack at 5000 K, held it at 3200 K for 4.5 ps, cooled it to 1400 K in 9 ps and then to 100 K, and relaxed it. r²SCAN at 500 eV (PAW, Γ point, dipole correction) then relaxed it for up to 12 steps, towards 0.12 eV/Å. Atoms tagged 0 stayed where the potentials put them, and those tagged 2 moved as one body. The undoped stacks' and crystalline oxides' values were calculated beforehand in the DFT code, with the same PAW files. A threshold shift is the vacuum step of a blank, which is the same stack with a layer of HfO₂, less this stack's.", "check_against_measurements": "This method missed its check: for six elements, differences between mean shifts were 0.32 V off, where 0.25 was allowed and predicting no change gives 0.44. That supports a large change's direction, and not its size. The other quantities are unchecked. No measured shift was compared for Ga. No measured shift was compared for Sn.", "limits": "There is no silicon channel, gate metal or fixed charge, and the layer was put at the interface by hand. The potentials have no explicit long-range electrostatics. PET-MAD's energies favour large dipoles more than r²SCAN's do, so it probably exaggerates differences between layers. The slab's free faces can set its gap. The melt's height is fixed by an assumed volume for each oxide, which the added thickness mostly repeats.", "note": "This is one small glass. Its step scatters from glass to glass by 0.6 to 1.2 V, depending on the layer, so only the mean of many is a prediction. A state's shares are as the DFT code divides it among the atoms, and another division would give other shares.", "zero_of_the_shifts": "The blank only adds HfO₂ to HfO₂, which should shift nothing, yet its vacuum step lies 0.26 ± 0.05 V from that of the stack with no layer, for an unknown cause. So the zero of these shifts is unsure by about that much, and those from the blank were mostly more negative than the measured ones.", "threshold_shift_of_all_cells_V": {"mean": 0.114, "standard_error": 0.069, "cells": 120, "mean_from_the_stack_with_no_layer": 0.375}, "r2SCAN": {"vacuum_step_hafnia_less_silica_eV": -1.582, "slab_gap_eV": 2.478, "highest_filled_state_shares": {"O": 0.94, "Si": 0.0, "Hf": 0.05, "Sn": 0.0, "Ga": 0.0}, "lowest_empty_state_shares": {"O": 0.58, "Si": 0.02, "Hf": 0.02, "Sn": 0.35, "Ga": 0.03}, "threshold_shift_V": -0.114, "largest_force_left_eV_per_angstrom": 0.106, "dopants": {"Ga": {"effective_coordination_number": 4.07, "oxygen_bond_angstrom": 1.884, "share_of_its_oxygens_on_Si": 0.12, "share_of_its_oxygens_on_Hf": 0.5}, "Sn": {"effective_coordination_number": 4.77, "oxygen_bond_angstrom": 2.031, "share_of_its_oxygens_on_Si": 0.23, "share_of_its_oxygens_on_Hf": 0.5}}, "Si_O_Si_bridges": 44, "oxygens_on_one_Si": 8, "O_O_bonds": 0}, "structure_from_the_learned_potentials": {"cell_angstrom": [10.5, 10.5, 29.0], "elements": "O O O O O Si Si O O O O O O O Si O O Si O O O Si Si Si Si O O Si O O O Si O Si O O O O O O O Si O O O Si O Si O O Si Si O O Si O Si O O Si Si O O O Si O Si O O Si O Si O O O O Hf Hf O Hf Hf O O O O O O O O Hf O O Hf Hf O Hf O Hf Hf O O O Hf O Hf Hf O Hf O Hf O O O O Hf O Hf Hf O Hf O Hf O Hf O O O O O O O O O O O O O O O Hf Hf Hf O O O O O O O O Sn Sn O O Sn O Ga O Ga Sn Sn O O O O O Sn", "tags": "00010000110000011110000101110100111110010010011010111110110100111001111021121221221111122221212221111121122211212212122211121112221211222121211211111111111111111111111", "positions_angstrom": [[8.595, 2.858, 5.114], [7.49, 2.323, 7.425], [4.572, 2.184, 7.709], [7.746, 3.049, 11.546], [8.938, 7.068, 8.366], [7.246, 3.088, 6.016], [4.482, 1.883, 6.12], [7.182, 4.684, 6.298], [3.871, 2.338, 15.311], [3.516, 0.715, 9.73], [0.291, 10.341, 7.779], [3.583, 8.041, 5.663], [9.866, 8.601, 6.073], [5.073, 6.066, 6.227], [10.054, 2.414, 5.717], [9.959, 4.528, 11.46], [1.818, 5.435, 11.973], [4.895, 1.384, 9.069], [5.774, 2.214, 10.124], [5.875, 2.416, 5.436], [7.478, 7.368, 6.264], [3.532, 6.531, 6.267], [8.811, 2.454, 8.347], [4.337, 8.24, 11.731], [6.568, 6.095, 6.801], [8.757, 3.773, 9.234], [4.088, 8.512, 10.147], [2.484, 5.164, 16.361], [2.935, 6.519, 7.787], [3.381, 4.968, 9.934], [10.207, 0.818, 5.379], [3.209, 9.513, 6.25], [4.141, 6.652, 11.928], [10.008, 8.687, 11.561], [9.425, 7.432, 15.311], [4.021, 4.036, 12.417], [9.007, 1.155, 9.271], [2.65, 5.409, 5.453], [6.499, 6.269, 8.422], [5.47, 10.37, 8.696], [4.184, 0.282, 5.875], [2.167, 3.931, 5.994], [0.947, 5.663, 9.476], [8.343, 9.506, 7.892], [10.048, 2.59, 7.327], [7.664, 6.814, 9.413], [3.872, 9.667, 16.093], [9.527, 10.202, 8.789], [7.83, 5.702, 10.59], [0.786, 3.398, 5.29], [3.399, 5.241, 11.57], [1.966, 9.347, 13.39], [9.975, 9.395, 10.105], [5.822, 8.705, 12.197], [0.523, 5.704, 11.05], [2.064, 4.099, 7.628], [4.001, 9.742, 9.135], [0.623, 9.379, 12.482], [1.741, 9.798, 5.655], [8.519, 4.234, 10.754], [8.673, 8.107, 7.097], [3.147, 9.31, 7.852], [10.351, 7.126, 11.369], [2.476, 4.149, 17.643], [7.174, 9.168, 11.44], [3.262, 2.797, 5.589], [2.335, 5.307, 8.699], [7.256, 8.222, 10.108], [7.163, 0.284, 11.219], [6.647, 1.819, 11.455], [8.546, 8.855, 12.262], [0.245, 10.005, 6.189], [3.8, 2.756, 23.819], [4.887, 2.746, 20.23], [2.318, 1.022, 18.05], [1.358, 2.755, 23.879], [8.783, 0.992, 19.771], [2.508, 4.504, 23.454], [9.008, 8.004, 21.865], [0.929, 9.788, 18.488], [10.419, 6.254, 22.355], [9.049, 9.759, 23.815], [6.617, 9.705, 16.385], [2.365, 2.822, 19.844], [10.113, 9.635, 20.138], [4.854, 9.784, 20.206], [1.97, 8.12, 14.414], [9.048, 2.758, 23.818], [6.607, 2.756, 23.872], [2.507, 1.004, 23.453], [6.288, 1.007, 22.054], [5.146, 4.504, 18.288], [7.754, 4.506, 23.446], [3.541, 4.568, 19.69], [1.358, 9.752, 23.878], [10.421, 2.756, 22.349], [9.01, 1.012, 21.861], [0.953, 2.764, 18.388], [3.538, 1.018, 19.767], [1.111, 9.916, 16.403], [4.94, 6.279, 20.188], [1.318, 6.313, 16.526], [2.507, 8.003, 23.455], [4.857, 8.01, 18.278], [2.781, 8.029, 16.21], [5.169, 6.256, 22.345], [6.283, 4.507, 22.055], [7.754, 8.005, 23.447], [7.569, 6.163, 16.746], [6.202, 2.708, 18.649], [3.76, 1.007, 21.867], [7.702, 3.893, 17.886], [6.607, 6.257, 23.871], [3.8, 9.759, 23.825], [8.794, 7.915, 19.784], [3.759, 8.01, 21.868], [3.401, 7.935, 19.765], [7.757, 1.007, 23.445], [1.036, 1.005, 22.063], [10.423, 9.754, 22.348], [9.982, 6.273, 20.244], [8.894, 4.497, 19.713], [2.188, 8.244, 18.12], [5.17, 2.756, 22.346], [7.618, 2.722, 20.08], [3.739, 6.188, 16.25], [10.188, 2.835, 20.131], [1.034, 4.507, 22.068], [1.36, 6.254, 23.886], [3.803, 6.256, 23.822], [7.587, 9.805, 19.989], [6.608, 9.757, 23.873], [10.231, 4.549, 18.103], [10.034, 1.896, 13.961], [9.005, 4.512, 21.862], [3.756, 4.51, 21.865], [9.049, 6.255, 23.826], [7.564, 6.11, 19.712], [1.036, 8.0, 22.066], [6.1, 9.771, 18.576], [5.169, 9.757, 22.349], [6.082, 6.354, 18.407], [7.471, 1.015, 18.106], [6.285, 8.007, 22.056], [6.729, 2.418, 15.736], [1.868, 0.317, 14.163], [5.836, 1.797, 12.84], [0.987, 2.128, 16.202], [2.069, 4.457, 14.924], [9.836, 8.053, 17.939], [9.892, 6.143, 16.792], [7.446, 4.309, 15.889], [4.965, 1.043, 18.28], [10.238, 1.041, 18.358], [2.841, 0.826, 16.019], [8.966, 10.427, 15.692], [0.137, 0.535, 15.168], [3.299, 9.213, 12.495], [7.452, 0.862, 16.191], [0.442, 3.405, 14.729], [4.981, 3.178, 13.935], [6.099, 4.694, 14.511], [7.355, 8.12, 18.215], [2.327, 9.84, 20.002], [2.459, 6.174, 19.804], [9.443, 4.562, 15.412], [8.268, 8.557, 16.36]]}, "structure_after_r2SCAN": {"cell_angstrom": [10.5, 10.5, 29.0], "elements": "O O O O O Si Si O O O O O O O Si O O Si O O O Si Si Si Si O O Si O O O Si O Si O O O O O O O Si O O O Si O Si O O Si Si O O Si O Si O O Si Si O O O Si O Si O O Si O Si O O O O Hf Hf O Hf Hf O O O O O O O O Hf O O Hf Hf O Hf O Hf Hf O O O Hf O Hf Hf O Hf O Hf O O O O Hf O Hf Hf O Hf O Hf O Hf O O O O O O O O O O O O O O O Hf Hf Hf O O O O O O O O Sn Sn O O Sn O Ga O Ga Sn Sn O O O O O Sn", "tags": "00010000110000011110000101110100111110010010011010111110110100111001111021121221221111122221212221111121122211212212122211121112221211222121211211111111111111111111111", "positions_angstrom": [[8.595, 2.858, 5.114], [7.49, 2.323, 7.425], [4.572, 2.184, 7.709], [7.767, 3.043, 11.551], [8.938, 7.068, 8.366], [7.246, 3.088, 6.016], [4.482, 1.883, 6.12], [7.182, 4.684, 6.298], [4.043, 2.58, 15.219], [3.686, 0.637, 9.744], [0.291, 10.341, 7.779], [3.583, 8.041, 5.663], [9.866, 8.601, 6.073], [5.073, 6.066, 6.227], [10.054, 2.414, 5.717], [9.954, 4.571, 11.492], [1.818, 5.334, 11.956], [4.997, 1.34, 9.006], [5.924, 2.177, 10.008], [5.875, 2.416, 5.436], [7.478, 7.368, 6.264], [3.532, 6.531, 6.267], [8.811, 2.454, 8.347], [4.361, 8.252, 11.598], [6.568, 6.095, 6.801], [8.79, 3.769, 9.246], [4.33, 8.418, 9.986], [2.632, 5.372, 15.983], [2.935, 6.519, 7.787], [3.391, 4.988, 9.905], [10.207, 0.818, 5.379], [3.209, 9.513, 6.25], [4.061, 6.7, 11.901], [10.031, 8.719, 11.589], [9.552, 7.699, 14.916], [4.109, 4.043, 12.294], [9.008, 1.155, 9.268], [2.65, 5.409, 5.453], [6.499, 6.269, 8.422], [5.556, 10.352, 8.53], [4.184, 0.282, 5.875], [2.167, 3.931, 5.994], [0.945, 5.673, 9.476], [8.343, 9.506, 7.892], [10.048, 2.59, 7.327], [7.667, 6.807, 9.406], [3.954, 10.049, 16.019], [9.527, 10.202, 8.789], [7.845, 5.7, 10.586], [0.786, 3.398, 5.29], [3.413, 5.248, 11.531], [2.09, 9.571, 13.178], [9.97, 9.4, 10.118], [5.818, 8.695, 12.191], [0.538, 5.723, 11.047], [2.064, 4.099, 7.628], [4.129, 9.697, 9.055], [0.595, 9.484, 12.527], [1.741, 9.798, 5.655], [8.53, 4.233, 10.758], [8.673, 8.107, 7.097], [3.147, 9.31, 7.852], [10.461, 7.174, 11.411], [2.476, 4.407, 17.292], [7.19, 9.137, 11.441], [3.262, 2.797, 5.589], [2.335, 5.307, 8.699], [7.273, 8.206, 10.11], [7.219, 0.244, 11.193], [6.703, 1.783, 11.387], [8.553, 8.813, 12.276], [0.245, 10.005, 6.189], [3.688, 3.06, 23.384], [4.804, 3.048, 19.815], [2.23, 1.34, 17.69], [1.246, 3.06, 23.444], [8.68, 1.289, 19.318], [2.396, 4.809, 23.018], [8.896, 8.309, 21.43], [0.847, 10.099, 18.068], [10.307, 6.558, 21.92], [8.937, 10.064, 23.38], [6.611, 9.929, 15.877], [2.27, 3.116, 19.476], [9.992, 9.936, 19.694], [4.758, 10.025, 19.721], [2.34, 8.427, 14.264], [8.936, 3.063, 23.382], [6.495, 3.061, 23.437], [2.395, 1.309, 23.017], [6.176, 1.311, 21.619], [5.087, 4.77, 17.921], [7.642, 4.81, 23.011], [3.457, 4.847, 19.282], [1.246, 10.057, 23.443], [10.309, 3.061, 21.914], [8.898, 1.317, 21.426], [0.896, 3.059, 17.978], [3.452, 1.318, 19.36], [1.083, 10.305, 16.009], [4.865, 6.631, 19.734], [1.533, 6.588, 16.12], [2.395, 8.308, 23.02], [4.707, 8.242, 17.732], [3.122, 8.24, 16.048], [5.057, 6.561, 21.91], [6.171, 4.811, 21.62], [7.642, 8.31, 23.012], [7.47, 6.567, 16.213], [6.128, 3.017, 18.227], [3.648, 1.311, 21.432], [7.628, 4.255, 17.419], [6.495, 6.562, 23.435], [3.688, 10.063, 23.389], [8.67, 8.221, 19.346], [3.647, 8.315, 21.433], [3.314, 8.224, 19.363], [7.645, 1.311, 23.009], [0.924, 1.31, 21.628], [10.311, 10.058, 21.913], [9.879, 6.591, 19.811], [8.832, 4.826, 19.27], [2.094, 8.532, 17.72], [5.058, 3.061, 21.911], [7.54, 3.028, 19.625], [3.962, 6.314, 15.979], [10.096, 3.155, 19.689], [0.922, 4.812, 21.632], [1.248, 6.558, 23.45], [3.691, 6.561, 23.386], [7.455, 10.142, 19.501], [6.496, 10.062, 23.438], [10.213, 4.894, 17.683], [10.164, 2.152, 13.512], [8.893, 4.817, 21.427], [3.644, 4.815, 21.43], [8.937, 6.56, 23.391], [7.477, 6.394, 19.226], [0.924, 8.305, 21.631], [5.975, 10.08, 18.05], [5.057, 10.062, 21.914], [5.991, 6.61, 17.909], [7.386, 1.325, 17.597], [6.173, 8.312, 21.621], [6.958, 2.706, 15.146], [2.062, 0.6, 13.805], [5.806, 1.749, 12.712], [0.97, 2.476, 15.81], [2.218, 4.662, 14.57], [9.76, 8.318, 17.517], [10.113, 6.486, 16.391], [7.574, 4.665, 15.438], [4.897, 1.38, 17.902], [10.149, 1.35, 17.931], [2.822, 1.11, 15.694], [8.969, 10.62, 15.23], [0.126, 0.815, 14.758], [3.249, 9.318, 12.085], [7.479, 1.084, 15.703], [0.548, 3.696, 14.252], [5.179, 3.269, 13.778], [6.182, 4.945, 14.098], [7.235, 8.42, 17.8], [2.218, 10.142, 19.6], [2.377, 6.465, 19.389], [9.575, 4.876, 15.007], [8.202, 8.695, 15.903]]}, "run_times": ["melt and quench of 2 cells with the learned potential PET-MAD, 64 runs (167 atoms): 2,105 to 6,058 s each on 4 vCPUs (AMD EPYC, Intel Xeon).", "r²SCAN relaxation, 128 runs (167 atoms): 113 to 1,350 s each on 16 vCPUs (AMD EPYC, Intel Xeon).", "HSE06 single point, 4 runs (167 atoms): 551 to 1,048 s each on 16 vCPUs (Intel Xeon)."]}